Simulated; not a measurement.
{"formula": "LaY15O24", "space_group": "C2", "property": "refractive index and optical absorption", "method": {"name": "r²SCAN by independent particles, moved to HSE06's gap, without excitons, local fields, phonons or spin–orbit coupling", "program": "dft", "known_error": "In our tests on 54 crystals with direct gaps over 1.2 eV, it missed the refractive index measured below the gap by 3% on average, while Abbe numbers were about a quarter too high, and absorption near the edge was often only half the measured."}, "notes": ["r²SCAN misplaces the f levels of La, so the transitions from or to them are unreliable.", "The remaining notes are on the crystal's structure and ground state.", "The gap in r²SCAN is typically 20 to 30% too narrow, by our tests."], "structure": {"cell": {"a": 15.03, "b": 10.663, "c": 10.654, "beta": 134.82}, "sites": [["La", "2a", 0, 0.0006, 0], ["Y", "2a", 0, 0.5058, 0], ["Y", "2b", 0, 0.4396, 0.5], ["Y", "2b", 0, 0.9404, 0.5], ["Y", "4c", 0.0324, 0.7202, 0.2847], ["Y", "4c", 0.0342, 0.2244, 0.7833], ["Y", "4c", 0.2473, 0.2197, 0.745], ["Y", "4c", 0.2476, 0.4712, 0.5282], ["Y", "4c", 0.2491, 0.4733, 0.033], ["Y", "4c", 0.2486, 0.7244, 0.7482], ["O", "4c", 0.1087, 0.0923, 0.7068], ["O", "4c", 0.1094, 0.3534, 0.0115], ["O", "4c", 0.1092, 0.5925, 0.5117], ["O", "4c", 0.1159, 0.8459, 0.2209], ["O", "4c", 0.117, 0.3217, 0.4773], ["O", "4c", 0.1201, 0.6255, 0.981], ["O", "4c", 0.1195, 0.8224, 0.7605], ["O", "4c", 0.1243, 0.1264, 0.2712], ["O", "4c", 0.1506, 0.5792, 0.2806], ["O", "4c", 0.151, 0.8633, 0.5222], ["O", "4c", 0.1537, 0.3634, 0.7831], ["O", "4c", 0.158, 0.0887, 0.0239]], "relaxed_in": "r²SCAN", "starting_structure": "a guess, made by putting other elements into another crystal's structure, and relaxing or resizing it with learned potentials"}, "values": {"refractive_index_at_long_wavelengths": 1.89, "electronic_permittivity": 3.58, "refractive_index_at_589_nm": 1.92, "birefringence_at_long_wavelengths": 0.002, "birefringence_at_589_nm": 0.002, "abbe_number": 43, "onset_of_direct_absorption_at_1_per_μm_eV": 5.62, "onset_above_band_gap_eV": 0.1, "onset_of_direct_absorption_at_10_per_μm_eV": 6.36, "direct_absorption_at_589_nm_per_μm": 0, "efficiency_of_an_ideal_solar_cell_0.5_μm_thick_by_direct_absorption_percent": 0.0}, "ground_state": {"method": "r²SCAN", "program": "dft", "energy_above_hull_meV_per_atom": 7, "magnetic_order": "none"}, "notes_on_the_results": {"notes": ["Every transition is moved up by 1.00 eV, which makes the least direct gap 5.57 eV, as in HSE06. The band gap in HSE06 is 5.52 eV, and without phonons nothing is absorbed between the two.", "The transition across r²SCAN's least direct gap, at Γ, is allowed: its Kane energy 2|p|²/m is 2.54 eV, as a mean over polarisations. That is summed over the 3 transitions within about 0.03 eV of the lowest.", "The polarisations' onsets lie close together: their spread, from where one reaches 1 per μm to where all do, is 0.04 eV.", "Up to 13 eV, the mean ε₂, smoothed, has peaks of 4.8 at 8.3 eV and 5.5 at 11.0 eV.", "The onsets share the error of HSE06's gap. In our tests on crystals other than halides to which it gave 4 to 6 eV, HSE06 missed 14 measured band gaps by 0.4 eV on average, nearly always too narrow, and 28 edges of absorption by as much, either way."]}, "run_times": {"this_property": ["HSE06 single point with band energies (40 atoms, 2×2×2 k-mesh, bands at 2 k-points): 49 s on 16 vCPUs (AMD EPYC).", "r²SCAN single point with independent-particle optics, 2 runs (40 atoms, 3×3×3 k-mesh): 27 s (1 k-point for the optics, 165 empty bands) and 20 min (213 empty bands) on 16 vCPUs (AMD EPYC).", "Together these used 5.7 vCPU-hours."]}}